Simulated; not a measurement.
{"formula": "La4Rh2Ir", "space_group": "Fdd2", "property": "Mössbauer parameters", "of": {"nucleus": "193Ir"}, "method": {"name": "r²SCAN", "program": "dft", "known_error": "These runs use's own PAW data, which differ from the ground state's."}, "notes": ["Spin–orbit coupling is left out, which can move the gradients at and beside Ir. In our tests it moved some heavy elements' by next to nothing, and Bi's in Bi₂Se₃ by over half."], "values": {"sites": {"Ir": {"isomer_shift_mm_per_s": 2.85, "quadrupole_splitting_mm_per_s": -3.36, "Vzz_1e21_V_per_m2": -21.5, "asymmetry": 0.3, "Vzz_axis": "along a (towards a neighbouring Rh)"}}}, "structure": {"cell": {"a": 12.69, "b": 14.844, "c": 8.499}, "sites": [["La", "16b", 0.1187, 0.1668, 0], ["La", "16b", 0.1225, 0.1666, 0.4914], ["Rh", "16b", 0.0044, 0.25, 0.2476], ["Ir", "8a", 0, 0, 0.0031]], "relaxed_in": "r²SCAN", "starting_structure": "a calculated one from the Alexandria database"}, "ground_state": {"method": "r²SCAN", "program": "dft", "energy_above_hull_meV_per_atom": 46, "magnetic_order": "none"}, "notes_on_the_results": {"notes": ["The parameters are for atoms at rest. Velocities are for the γ ray of 73 keV. The splitting has the sign of eQVzz, for the ground level's tabulated quadrupole moment Q of +751 mb (Stone, IAEA, INDC(NDS)-0833, 2021).", "By Löwdin's projections in the DFT code, Ir's d orbitals hold 8.12 electrons, and dxy + dx²−y² − (dxz + dyz)/2 − dz² is +0.06, with z along the axis of Vzz. These counts move charge from anions to cations, so they compare only between sites with like neighbours, and to about 0.03 electron. A positive imbalance makes Vzz more positive, but uneven p orbitals, which aren't counted, often outweigh it.", "The isomer shift is against Ir metal, from the density at the nucleus by a straight line that is fitted to the measured shifts of 7 sites. So few sites make the known error itself unsure, and five of them are complex ions, which we calculated in salts of our own choice."]}, "run_times": {"this_property": ["r²SCAN single point with electric field gradients (14 atoms, 500 k-points): 98 s on 16 vCPUs (Intel Xeon).", "r²SCAN single point with electric field gradients on a coarser k-mesh as a check (14 atoms, 240 k-points): 1.7 min on 4 vCPUs (Intel Xeon).", "r²SCAN single point (14 atoms, 240 k-points): 23 s on 16 vCPUs (AMD EPYC).", "Together these used 39 vCPU-minutes."]}}